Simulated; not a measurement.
{"formula": "V2O5", "space_group": "Cmcm", "property": "point defect", "of": {"defect": "F on O's site", "site": ["O", "8f", 0, 0.0433, 0.1197]}, "method": {"name": "DD-RSH-CAM supercell at one k-point, with the atoms held where r²SCAN+rVV10 left them after a search in PBEsol, and corrected for its size", "program": "VASP 6.6.1, with our DFT code for the band gap and the permittivities, and pydefect 0.10.1 for the correction", "known_error": "Seventeen donors' levels were 0.19 eV from measured ones on average, but the six deeper than 0.1 eV were 0.4 off and the worst 1.7."}, "notes": ["VASP then ran DD-RSH-CAM on three of the defect's structures and on the perfect cell, with the atoms held. Those are the states that were stable in r²SCAN or might become so, and the hybrid hasn't tested any other charge. The valence-band top is the perfect cell's highest level, moved by r²SCAN's step from its k-point to the true top, and the gap of 5.4 eV is DD-RSH-CAM's by our DFT code. DD-RSH-CAM's share of exact exchange falls from 100% at short range to 23% at long range, which is the inverse of the crystal's electronic permittivity, and is half way between at 0.4 Å. Where a band edge is made of d levels whose shell isn't full, DD-RSH-CAM's gap can be far too wide: by 1 to 3 eV in the monoxides from MnO to NiO (Liu et al., 2020, J. Phys.: Condens. Matter 32, 015502). In our tests it is 0.7 eV too wide in TiO₂, whose shell is empty, and in LiCoO₂, whose cobalt has no moment, it is 6.5 eV where HSE06 gives 4.2.", "Only the nearest neighbours are listed, so longer bonds may be left out.", "The remaining notes are on the crystal's structure and ground state.", "In our tests on thirteen oxides of pentavalent V, the gap in r²SCAN was from 13% narrower than the measured one to 30% wider, and more often wider."], "caution": "Some of these results are doubtful; see the notes after them.", "structure": {"cell": {"a": 3.529, "b": 9.737, "c": 11.371}, "sites": [["V", "8f", 0, 0.2031, 0.1047], ["O", "4c", 0, 0.2706, 0.25], ["O", "8f", 0, 0.0433, 0.1197], ["O", "8f", 0, 0.2506, 0.5682]], "relaxed_in": "r²SCAN+rVV10", "starting_structure": "a calculated one from the Alexandria database"}, "values": {"host_band_gap_eV": 5.37, "stable_charges": [1, 0], "transition_levels": [{"charges": "+1/0", "above_valence_band_eV": 2.25, "below_conduction_band_eV": 3.12}]}, "ground_state": {"method": "r²SCAN+rVV10", "program": "our DFT code", "energy_above_hull_meV_per_atom": 58, "magnetic_order": "none"}, "notes_on_the_results": {"notes": ["Charges from +1 to −1 were calculated, in a supercell of 70 atoms whose images lie 9.7 Å apart. There, at one mean-value k-point, away from Γ, VASP relaxed eleven defect structures with PBEsol, and then, with r²SCAN+rVV10, the best at each charge that the defect held. A relaxation stops, often at its first step in the second functional, once it is predicted to gain under 4 meV more in the first or 8 meV in the second, and that gain is counted. One that runs out of steps may have up to 50 meV left. The size correction (after Kumagai and Oba) uses a static permittivity of 3.4 to 17.3 by axis. Of three sites it is on the one that is lowest at a charge of +1, by 0.13 and 0.17 eV in PBEsol. Its other charges were started only there, and on another site its levels may differ.", "As the Fermi level rises through the gap, the defect's charge goes from +1 to 0. (+1/0) lies 2.25 eV above the valence-band top and 3.12 eV below the conduction-band bottom. No negative state was found to be stable in the gap.", "Counting from the valence-band top, the study from r²SCAN+rVV10's energies, in HSE06's gap of 3.7 eV, has (+1/0) at 2.61 eV. That puts (+1/0) 1.09 eV below HSE06's conduction-band bottom.", "At a charge of +1, it has 1 V at 1.71 Å, where O had 1 V at 1.57 Å. At a charge of 0, with one unpaired electron and 78% of the atoms' spin on one V, it has 1 V at 1.73 Å, where O had 1 V at 1.57 Å.", "At a charge of 0, DD-RSH-CAM leaves a force of 3.0 eV/Å, net of any in the perfect cell, on an atom, so that state might gain up to some tenths of an eV by relaxing.", "At a charge of −1 the extra electrons spread widely from each of the search's usual starting structures that settled in PBEsol, whose conduction band lies too low. A DX centre isn't ruled out.", "The remaining notes are on the crystal's structure and ground state.", "The crystal lies 58 meV per atom above another structure of this formula, one from our own calculations in space group P4/n.", "Another structure of this formula, a measured one (COD 2020756) in space group Pmmn, lies 44 meV per atom below the crystal."]}, "run_times": {"this_property": ["Our DFT code, r²SCAN DFPT permittivity and Born charges with their ground state (14 atoms, 80 k-points, further k-points of its own for the field's response): 14 s on 16 vCPUs (AMD EPYC).", "Our DFT code, RPA@r²SCAN dielectric matrix at one q-point with its ground state (14 atoms, 5 k-points, 815 empty bands, 150 eV screening cutoff): 21 s on 16 vCPUs (Intel Xeon).", "Our DFT code, DD-RSH-CAM single point (14 atoms, 54 k-points): 59 s on 16 vCPUs (Intel Xeon).", "Our DFT code, DD-RSH-CAM's screened stand-in single point with band energies (14 atoms, 54 k-points, bands at 5 k-points): 61 s on 16 vCPUs (AMD EPYC).", "Our DFT code, r²SCAN single point, 2 runs (14 atoms): 4 s (48 k-points) and 14 s (192 k-points) on 4 vCPUs (AMD EPYC).", "Our DFT code, r²SCAN single point with band energies, 4 runs (14 atoms, 48 k-points): from 6 s (bands at 10 k-points) to 15 s (bands at 77 k-points) on 4 vCPUs (AMD EPYC), summing to 40 s.", "Our DFT code, HSE06 single point with band energies (14 atoms, 54 k-points, bands at 5 k-points): 76 s on 16 vCPUs (AMD EPYC).", "Our DFT code, r²SCAN single point with band energies (14 atoms, 96 k-points, bands at 4 k-points): 9 s on 4 vCPUs (AMD EPYC).", "Our DFT code, r²SCAN DFPT Γ-point phonons, permittivity and Born charges with their ground state (14 atoms, 80 k-points, further k-points of its own for the field's response): 30 s on 16 vCPUs (Intel Xeon).", "pydefect, finite-size charge corrections, 13 runs: 2 to 3 s each on 4 vCPUs (AMD EPYC), summing to 32 s.", "Its runs, timed or not, include those on the perfect crystal, and the semilocal search for the defect's structures."]}}